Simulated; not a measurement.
{"formula": "FeCo5", "space_group": "C2/m", "property": "electric field gradients and quadrupole couplings", "method": {"name": "r²SCAN", "program": "dft", "known_error": "In our tests on 74 crystals, none a known magnet or with a U, 83 quadrupole couplings lay typically 10% from the measured ones, but small ones can be far off, and in four salts with nearly degenerate d orbitals Fe's Mössbauer splittings were mostly 1.6 to 3 times too large."}, "notes": ["The gradients are for atoms at rest. Vzz is the tensor's principal value of largest size. A coupling is the size of eQVzz/h, for the isotope's tabulated quadrupole moment Q (Stone, IAEA, INDC(NDS)-0833, 2021). A site's number counts its element's sites in the structure's order.", "The gradients are those of the magnetic state, whose order, uneven filling of the orbitals or slight distortion can give a site a gradient or an asymmetry that the structure's symmetry forbids. Where it makes a site's atoms differ, the largest is given. An NQR line leaves out the hyperfine field of that order, which would split it.", "The remaining notes are on the crystal's structure and ground state.", "r²SCAN puts the magnetic metals Cr, Fe and Co too low in energy beside many of their compounds, so one that has been made can seem unstable, most of all where that element is among its competing phases.", "r²SCAN can give a metal moments that are too large, or that the real one lacks, and can choose the wrong order."], "caution": "Some of these results are doubtful; see the notes after them.", "values": {"sites": {"Fe": {"Vzz_1e21_V_per_m2": -0.69, "asymmetry": 0.61}, "Co1": {"Vzz_1e21_V_per_m2": -0.52, "asymmetry": 0.79, "Vzz_axis": "at 65° to its shortest bond (to Co)", "isotope": "59Co", "quadrupole_coupling_size_MHz": 5.25, "highest_NQR_line_MHz": 1.05}, "Co2": {"Vzz_1e21_V_per_m2": 1.37, "asymmetry": 0.16, "Vzz_axis": "at 36° to its shortest bond (to Co)", "isotope": "59Co", "quadrupole_coupling_size_MHz": 13.9, "highest_NQR_line_MHz": 2.96}, "Co3": {"Vzz_1e21_V_per_m2": -1.0, "asymmetry": 0.91, "Vzz_axis": "at 35° to its shortest bond (to Fe)", "isotope": "59Co", "quadrupole_coupling_size_MHz": 10.1, "highest_NQR_line_MHz": 1.98}}}, "structure": {"cell": {"a": 8.895, "b": 2.808, "c": 5.632, "beta": 108.44}, "sites": [["Fe", "2a", 0, 0, 0], ["Co", "2c", 0, 0, 0.5], ["Co", "4i", 0.3355, 0, 0.6673], ["Co", "4i", 0.3335, 0, 0.1675]], "relaxed_in": "r²SCAN", "starting_structure": "a calculated one from the Alexandria database"}, "ground_state": {"method": "r²SCAN", "program": "dft", "energy_above_hull_meV_per_atom": 3, "magnetic_order": "ferromagnetic"}, "notes_on_the_results": {"notes": ["By Löwdin's projections, Co1's d orbitals hold 7.70 electrons, and dxy + dx²−y² − (dxz + dyz)/2 − dz² is −0.01, with z along the axis of Vzz; Co2's d orbitals hold 7.74 electrons, and dxy + dx²−y² − (dxz + dyz)/2 − dz² is +0.05, with z along the axis of Vzz; Co3's d orbitals hold 7.73 electrons, and dxy + dx²−y² − (dxz + dyz)/2 − dz² is −0.03, with z along the axis of Vzz. These counts move charge from anions to cations, so they compare only between sites with like neighbours, and to about 0.03 electron. A positive imbalance makes Vzz more positive, but uneven p orbitals, which aren't counted, often outweigh it.", "At Fe, a coarser mesh of k-points may change the gradient by up to a quarter, or by 0.04 × 10²¹ V/m² where it is small.", "Where the asymmetry is near 1, Vzz's sign and axis say little."]}, "run_times": {"this_property": ["r²SCAN single point with electric field gradients, 2 runs (6 atoms, spin-polarised): 2.0 min (2,940 k-points) and 3.8 min (6,480 k-points) on 16 vCPUs (Intel Xeon).", "r²SCAN single point (6 atoms, 1,620 k-points, spin-polarised): 65 s on 16 vCPUs (Intel Xeon).", "Together these used 1.8 vCPU-hours."]}}